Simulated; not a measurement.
{"formula": "LaCe3Sm2N6", "space_group": "C2/m", "property": "magnetic ground state among collinear orders", "method": {"name": "r²SCAN", "program": "our DFT code", "known_error": "On compounds of Ce, Yb and the actinides in our tests, it told rightly whether a magnet has a net moment or is an antiferromagnet in 29 of 41, and gave moments to 30 of 43 that have no magnetic order. Its competing phases and elements may have used any of our builds. Put on one zero, their energies agreed within 0.13 meV per atom in nine of ten, but about one magnetic run in fifty ended in another state."}, "notes": ["The moments are spins alone, and a site's is that within a sphere whose radius is about 0.4 of its atom's shortest bond.", "A label such as Ce1 counts that element's sites, in the structure's order.", "Sm is calculated as trivalent, with its 4f electrons held in the core, so their moment and levels are left out. Its PAW file is pslibrary's, regenerated with an added f projector that was set by agreement with VASP.", "r²SCAN leaves the 4f electron of trivalent Ce at the Fermi level, which can make an insulator a metal. A partly filled 4f shell has several states in r²SCAN, and a calculation can end in one that is up to 0.1 eV per atom above the lowest.", "r²SCAN can give a metal moments that are too large, or that the real one lacks, and can choose the wrong order.", "The moment on Ce is the spin alone, without the orbital moment, which opposes the spin and is usually larger."], "caution": "Some of these results are doubtful; see the notes after them.", "structure": {"cell": {"a": 6.245, "b": 10.817, "c": 6.239, "beta": 109.45}, "sites": [["La", "2a", 0, 0, 0], ["Ce", "2d", 0, 0.5, 0.5], ["Ce", "4h", 0, 0.1676, 0.5], ["Sm", "4g", 0, 0.3335, 0], ["N", "4i", 0.2564, 0, 0.7419], ["N", "8j", 0.2424, 0.329, 0.7405]], "relaxed_in": "r²SCAN", "starting_structure": "a calculated one from the Alexandria database"}, "values": {"magnetic_order_without_the_4f_moments_of_Sm": "antiferromagnetic", "kind_of_order_is_decided_in_this_method": false, "net_moment_without_the_4f_moments_of_Sm_μB_per_formula_unit": 0.0, "site_moments_without_the_4f_moments_of_Sm_μB": {"Ce1": [0.48, -0.48], "Ce2": [0.48, -0.48]}, "list_of_orders": [{"order": "the ground state's order (spins opposed in none of the Ce2–Ce2 pairs at 3.60 Å, none of the Ce1–Ce2 pairs at 3.61 Å, 2/5 of the Ce2–Ce2 pairs at 6.24 Å and 1/4 of the Ce1–Ce1 pairs at 6.24 Å)", "energy_meV_per_magnetic_atom": -3.4}, {"order": "parallel spins", "energy_meV_per_magnetic_atom": 0}, {"order": "spins opposed in half of the Ce2–Ce2 pairs at 3.60 Å, 1/3 of the Ce1–Ce2 pairs at 3.61 Å, half of the Ce2–Ce2 pairs at 6.24 Å and 5/8 of the Ce1–Ce1 pairs at 6.24 Å", "energy_meV_per_magnetic_atom": 6.7}, {"order": "spins opposed in all of the Ce2–Ce2 pairs at 3.60 Å, 1/3 of the Ce1–Ce2 pairs at 3.61 Å, 3/5 of the Ce2–Ce2 pairs at 6.24 Å and 3/4 of the Ce1–Ce1 pairs at 6.24 Å", "energy_meV_per_magnetic_atom": 9.8}]}, "ground_state": {"method": "r²SCAN", "program": "our DFT code", "energy_above_hull_meV_per_atom": 5}, "notes_on_the_results": {"notes": ["By their coarse meshes of k-points, the list's energies can be several meV off.", "The magnetic order is undecided, since the lowest states are too close to rank with confidence. One of them has a net moment of 1.8 μB per formula unit, and the values are for another. Spins are parallel out to 3.63 Å, and opposed in 2/5 of the Ce2–Ce2 pairs at 6.24 Å and in 1/4 of the Ce1–Ce1 pairs at 6.24 Å. The spins form alternating (001) layers, 5.9 Å apart.", "This is the lowest state found from 16 collinear starts. The list's distances and energies, per Ce, are from rougher runs with fewer k-points, on the structure relaxed from parallel spins. With the full k-points, and relaxed only where that promised a gain, this state lies 3.5 meV per Ce below parallel spins. Relaxing this order promised next to no gain, so its structure is the one to which the parallel start relaxed. The list leaves out further states, from +10.4 up."]}}